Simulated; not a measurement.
{"formula": "Si3N4", "space_group": "P6_3/m", "property": "point defect", "of": {"defect": "Bi on Si's site"}, "method": {"name": "r²SCAN supercell at one k-point, searched from several starting structures in PBEsol, corrected for its size, and set against HSE06's band edges, with the energies of the states that are stable or nearly so from a larger supercell of 168 atoms", "program": "VASP 6.6.1, with our DFT code for the band edges and the permittivity, and pydefect 0.10.1 for the correction", "known_error": "This sort of defect wasn't checked systematically, but donors' levels deeper than 0.1 eV were 0.4 eV from measured ones on average, and anion vacancies' 0.6 eV; formation energies were 0.5 eV off for Schottky and Frenkel pairs, nearly all in halides, and a like calculation of neutral oxygen vacancies was 0.8 eV off; those tests had no larger supercell."}, "notes": ["Spin–orbit coupling is left out, and could move a level in the 6p shell of Bi by half an eV or more, though hardly one in its 6s shell.", "The remaining notes are on the crystal's structure and ground state.", "The gap in r²SCAN is typically 20 to 30% too narrow, by our tests."], "caution": "Some of these results are doubtful; see the notes after them.", "structure": {"cell": {"a": 7.606, "c": 2.906}, "sites": [["Si", "6h", 0.1755, 0.4061, 0.25], ["N", "2c", "1/3", "2/3", 0.25], ["N", "6h", 0.3303, 0.2991, 0.25]], "relaxed_in": "r²SCAN", "starting_structure": "a measured one from the Crystallography Open Database"}, "values": {"host_band_gap_eV": 5.77, "stable_charges": [1, 0, -1, -2, -3], "transition_levels": [{"charges": "+1/0", "above_valence_band_eV": 1.86, "below_conduction_band_eV": 3.91}, {"charges": "0/-1", "above_valence_band_eV": 1.91, "below_conduction_band_eV": 3.86}, {"charges": "-1/-2", "above_valence_band_eV": 4.84, "below_conduction_band_eV": 0.93}, {"charges": "-2/-3", "above_valence_band_eV": 5.24, "below_conduction_band_eV": 0.53}], "formation_energy_with_fermi_level_at_valence_band_top_eV": {"+1": 5.07, "0": 6.93, "-1": 8.84, "-2": 13.68, "-3": 18.92}, "formation_energy_with_fermi_level_in_mid_gap_eV": 5.95, "growth_for_these_energies": {"favours_the_defect": "most", "chemical_potentials_from_elements_at_0_K_eV": {"Bi": 0.0, "Si": -1.62}, "in_equilibrium_with": ["elemental Bi", "N₂ gas at 1000 K and 1 bar"]}, "unpaired_electrons": {"+1": 0, "0": 1, "-1": 0, "-2": 1, "-3": 0}, "capture_of_a_carrier": {"charge_before": 0, "captures": "electron", "zero_phonon_line_eV": 3.86, "relaxation_energy_eV": 0.92, "mean_phonon_energy_meV": 96, "huang_rhys_factor": 9.6, "classical_barrier_to_nonradiative_capture_eV": 2.35, "emission_peak_if_radiative_eV": 2.94, "emission_width_at_300_K_eV": 0.72}}, "ground_state": {"method": "r²SCAN", "program": "our DFT code", "energy_above_hull_meV_per_atom": 0, "magnetic_order": "none"}, "notes_on_the_results": {"notes": ["Charges from +1 to −3 were calculated, in a supercell of 84 atoms whose images lie 9.6 Å apart. There, at one mean-value k-point, away from Γ, VASP relaxed 24 defect structures with PBEsol, and then, with r²SCAN, the best at each charge that the defect held. A relaxation stops, often at its first step in the second functional, once it is predicted to gain under 4 meV more in the first or 8 meV in the second, and that gain is counted. One that runs out of steps may have up to 50 meV left. The size correction (after Kumagai and Oba) uses a static permittivity of 7.7.", "Aligned by the mean electrostatic potential, HSE06's valence-band top lies 0.68 eV below r²SCAN's, and its conduction-band bottom 0.11 eV above r²SCAN's, whose gap is 4.98 eV with the supercell's settings. Unless it is said below, a deep level stays put while those edges move, so its depth changes by that edge's shift.", "With r²SCAN, VASP also relaxed the states that are stable or nearly so in a larger supercell, of 168 atoms whose images lie 13.2 Å apart, and corrected them likewise. That changed their energies by −0.05 eV at +1, +0.02 eV at 0, +0.02 eV at −1, −0.01 eV at −2 and +0.15 eV at −3. The results include those changes, while the structures, the relaxation that follows a capture and any other state's energy are the first cell's. Counting from the valence-band top, the first cell alone gave (+1/0) at 1.79 eV; (0/−1) at 1.91 eV; (−1/−2) at 4.87 eV; (−2/−3) at 5.09 eV. A still larger cell might move (−2/−3) by up to as much again, either way.", "At a charge of +1, it has 4 N at 2.03 Å, where Si had 4 N at 1.73 Å. At a charge of 0, with one unpaired electron and 71% of the atoms' spin on one N, it has 4 N at 2.16 to 2.54 Å, where Si had 4 N at 1.73 Å (of which 1 N is now 3.69 Å away), and lies 1.9 Å off the site. At a charge of −1, it has 4 N at 2.15 to 2.54 Å, where Si had 4 N at 1.73 Å (of which 1 N is now 3.65 Å away), and lies 1.9 Å off the site. At a charge of −2, with one unpaired electron and 64% of the atoms' spin on one Bi, it has 4 N at 2.19 to 2.55 Å, where Si had 4 N at 1.73 Å (of which 1 N is now 3.86 Å away), and lies 2.0 Å off the site. At a charge of −3, it has 3 N at 2.23 to 2.56 Å, where Si had 4 N at 1.73 Å (of which 2 N are now 3.09 to 3.92 Å away), and lies 2.1 Å off the site, and one N atom has moved 0.8 Å away from the defect's site.", "At a charge of 0 the defect can capture an electron from the conduction-band bottom, which frees 3.86 eV. The atoms then move, by 1.1 amu^½ Å in mass-weighted distance, and give 0.92 eV to phonons, so the emission peaks at 2.94 eV. Of that relaxation, 0.24 eV is the correction for the cell's size, mostly for the ions' polarisation beyond it. The motion and its forces are only those within the cell. By the forces that set off that motion, the phonons' mean energy is 96 meV, and so the Huang–Rhys factor is 9.6. That makes the band 0.70 eV wide at half its height in the cold, and 0.72 eV at 300 K. The two states' parabolas cross 2.4 eV up, which is the classical barrier to capture without light. Any error in HSE06's gap passes into these energies. Stiff modes rule the phonons' mean energy, so the Huang–Rhys factor is a lower bound. The electron is taken from its band's edge, though by this method it first traps itself in this crystal, by perhaps 0.28 eV, which would lower the zero-phonon line by as much. In our tests in GaN, this method's emission peaks were 0.15 to 0.9 eV too low.", "N₂ is taken as no richer than at 1000 K and 1 bar, and all else is at 0 K. The supercell's shape and volume were held, and the strain around this Bi reaches its images, so the formation energies may be too high or too low.", "The size correction reaches 1.7 eV in the first supercell, so the energy at a charge of −3 is less sure. The charge 0 is stable by only 0.03 eV, which is within this method's error, so it may not be stable at all. At a charge of −2 and −3 it has moved so far that it is really an interstitial beside a vacancy. Only the nearest neighbours are listed, so longer bonds may be left out. HSE06 often makes so wide a gap too narrow, by a few tenths of an eV or, in the widest, by over 2 eV, so levels may lie further from one edge or both than is given, and one just inside the true gap may be missed. The edges' error also passes into the formation energies of charged states, and of those with a shallow or localised carrier.", "The functionals r²SCAN, HSE06 and DD-RSH-CAM agree that this defect can turn positive (a donor level) or negative (an acceptor level), but not on its charges: in r²SCAN it is stable at a charge of +1, 0, −1, −2 and −3; in HSE06 and DD-RSH-CAM at +1, −1, −2 and −3. A level counts here however deep it is, and needn't dope the crystal. Further charges may be stable in DD-RSH-CAM. Of the levels that can be compared, (−2/−3) differs most: r²SCAN, HSE06 and DD-RSH-CAM put it 91%, 89% and 85% of the way up their gaps, and differ by 6% of the gap. These results aren't independent: each hybrid starts from r²SCAN's structures and spins and tries no other charge, and r²SCAN takes HSE06's band edges.", "Across a series of dopants on Si's site in this crystal, r²SCAN, HSE06 and DD-RSH-CAM mostly agree on the trend of the levels that all three give as values. Among 17 dopants, 121 pairs of those levels have the same charges and lie at least 5% of the gap apart in some functional, and all three put 120 of these pairs in the same order. That leaves out any level that one of them doesn't settle, on which they may agree less. On whether a dopant can turn positive, negative, both or neither anywhere in the gap, they agree for 11 of the 12 whose stable charges all three give."]}, "run_times": {"this_property": ["Our DFT code, r²SCAN single point (14 atoms, 72 k-points): 5 s on 4 vCPUs (AMD EPYC).", "Our DFT code, HSE06 single point with band energies (14 atoms, 63 k-points, bands at 6 k-points): 34 s on 16 vCPUs (AMD EPYC).", "Our DFT code, r²SCAN single point with band energies (14 atoms, 160 k-points, bands at 4 k-points): 6 s on 4 vCPUs (AMD EPYC).", "Our DFT code, r²SCAN DFPT Γ-point phonons, permittivity and Born charges with their ground state (14 atoms, 72 k-points, further k-points of its own for the field's response): 18 s on 16 vCPUs (AMD EPYC).", "pydefect, finite-size charge corrections, 31 runs: 2 to 4 s each on 4 vCPUs (AMD EPYC), summing to 89 s.", "Its runs, timed or not, include those on the perfect crystal, and any on an element, but not those behind its hull of competing phases."]}}